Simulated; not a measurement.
{"formula": "RbIn2PuBr6", "space_group": "P1", "property": "refractive index and optical absorption", "method": {"name": "r²SCAN+rVV10 by independent particles, moved to HSE06's gap, without excitons, local fields, phonons or spin–orbit coupling", "program": "dft", "known_error": "We have no test on magnets, and in our tests on 54 other crystals with direct gaps over 1.2 eV, it missed the refractive index measured below the gap by 3% on average."}, "notes": ["Spin–orbit coupling, which is left out, splits a partly filled f shell, and may change the gap and this spectrum markedly.", "The onsets share the error of HSE06's gap. We have no test on such magnets, and in our tests on four magnetic dioxides of actinides HSE06 missed the measured gap by 0.3 eV on average.", "The remaining notes are on the crystal's structure and ground state.", "A partly filled 5f shell has several states in r²SCAN, and a calculation can end in one that is up to 0.1 eV per atom above the lowest, with another gap and another ranking of the magnetic orders. An order of the 5f electrons can distort a crystal far more here than it really does: in our tests it strained a cubic one by 3.5%.", "r²SCAN puts the filled 5f levels of plutonium too high and the empty ones too low, so the real gap may be much wider than r²SCAN's, as it was by 1.5 to 2 eV in our tests of three dioxides.", "With spin–orbit coupling a gap in r²SCAN+rVV10 is usually too narrow, so it needn't be nearer the real one than the gap without.", "r²SCAN+rVV10 can choose the wrong magnetic order, or give one to a crystal that really has none."], "caution": "Some of these results are doubtful; see the notes after them.", "values": {"refractive_index_at_long_wavelengths": 1.88, "electronic_permittivity": 3.53, "refractive_index_at_589_nm": 1.93, "refractive_index_at_589_nm_by_polarisation": {"at 24° from a": 1.91, "at 50° from b": 1.94, "at 48° from c": 1.94}, "birefringence_at_long_wavelengths": 0.031, "birefringence_at_589_nm": 0.035, "abbe_number": 23, "onset_of_direct_absorption_at_1_per_μm_eV": 3.38, "onset_above_band_gap_eV": 0.53, "onset_of_direct_absorption_at_10_per_μm_eV": 5.18, "direct_absorption_at_589_nm_per_μm": 0, "efficiency_of_an_ideal_solar_cell_0.5_μm_thick_by_direct_absorption_percent": 2.1}, "structure": {"cell": {"a": 7.784, "b": 7.818, "c": 8.034, "alpha": 64.08, "beta": 63.92, "gamma": 63.35}, "sites": [["Rb", "1a", 0, 0, 0], ["In", "1a", 0.2318, 0.2369, 0.2209], ["In", "1a", 0.7526, 0.7615, 0.7416], ["Pu", "1a", 0.5269, 0.5372, 0.5215], ["Br", "1a", 0.1855, 0.3987, 0.7763], ["Br", "1a", 0.3612, 0.9134, 0.6038], ["Br", "1a", 0.4011, 0.781, 0.1817], ["Br", "1a", 0.6157, 0.3859, 0.8842], ["Br", "1a", 0.7746, 0.1974, 0.3807], ["Br", "1a", 0.9056, 0.6168, 0.3796]], "relaxed_in": "r²SCAN+rVV10", "starting_structure": "a calculated one from the Alexandria database"}, "ground_state": {"method": "r²SCAN+rVV10", "program": "dft", "energy_above_hull_meV_per_atom": 68, "magnetic_order": "antiferromagnetic"}, "notes_on_the_results": {"notes": ["Every transition is moved up by 1.75 eV, which makes the least direct gap 2.86 eV, as in HSE06. That is also its band gap, to within 0.02 eV.", "The transition across r²SCAN+rVV10's least direct gap is forbidden or nearly so: its Kane energy 2|p|²/m is under 0.01 eV. The first transition at that point whose mean Kane energy is 1 eV or more lies 2.99 eV higher.", "Direct absorption that is under 1 per μm, but can still matter in a thick piece, begins at the least direct gap of 2.86 eV.", "Some polarisation reaches 1 per μm at 3.01 eV, and at 3.68 eV all of them do, a spread of 0.67 eV. The first polarisation lies at 57° from b and the last at 15° from b, 67° apart. In between, the strongest absorption falls back to 0.00 per μm, at 3.30 eV.", "Up to 10 eV, the mean ε₂, smoothed by 0.1 eV, has peaks of 0.22 at 3.7 eV, 4.7 at 5.9 eV and 5.1 at 7.5 eV.", "Sunlight (AM1.5G) offers 2.7 mA/cm² above the band gap of 2.85 eV, of which a film 500 nm thick on a mirror, with no reflection at its front, absorbs 0.9. With only the radiative loss of a perfect absorber with that gap, a film's efficiency would be 2.1%. That is as uncertain as the absorption near the edge.", "The shift exceeds the gap that it corrects, so the strength of the absorption near the edge is uncertain. Where that absorption is strong, the index is uncertain too, even at long wavelengths. In a magnet one shift for all transitions is crude, and those within an ion's own shell, which colour many such crystals, are missing. With Pu, spin–orbit coupling could lower the edge by anything from almost nothing to about 1.2 eV, and no value from this spectrum is corrected for that. If p, d or f levels of Pu form a band edge, spin–orbit coupling mixes them, which can brighten a weak or forbidden transition, though not one that parity forbids, and can shrink the spread between polarisations. r²SCAN+rVV10 misplaces the f levels of Pu, so the transitions from or to them are unreliable.", "The remaining notes are on the crystal's structure and ground state.", "The crystal's relaxation began in space group R3 with 10 atoms in the primitive cell, and didn't keep that symmetry.", "The ground state's moments on plutonium are the spins alone, without the orbital moments that spin–orbit coupling brings. The real moments on plutonium, and their order, may be quite different, or they may vanish."]}, "run_times": {"this_property": ["HSE06 single point with band energies, 2 runs (20 atoms, 12 k-points, bands at 7 k-points, spin-polarised): 21 to 24 min each on 32 vCPUs (Intel Xeon).", "PBEsol+U single point, 2 runs (20 atoms, 4 k-points, spin-polarised): 30 s to 1.8 min each on 4 vCPUs (Intel Xeon).", "PBEsol+U search for the lowest filling of the orbitals (20 atoms, 4 k-points, spin-polarised, light settings): 3.8 min on 4 vCPUs (Intel Xeon).", "r²SCAN+rVV10 single point with independent-particle optics, with its SCF unconverged (20 atoms, 75 k-points, 150 empty bands, spin-polarised): 12 min on 16 vCPUs (Intel Xeon).", "r²SCAN+rVV10 single point with independent-particle optics (20 atoms, 75 k-points, 150 empty bands, k·p interpolation between the k-points, spin-polarised): 22 min on 32 vCPUs (AMD EPYC).", "r²SCAN+rVV10 single point with independent-particle optics (20 atoms, 75 k-points, 1 k-point for the optics, 59 empty bands, spin-polarised): 12 min on 16 vCPUs (Intel Xeon).", "Together these used 42 vCPU-hours."]}}